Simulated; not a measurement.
{"formula": "ZnV4S8", "space_group": "F-43m", "property": "a calculation that gave no result", "of": {"calculation": "a fit to the energies of spin orders", "settings": {"transition": "Curie"}}, "method": {"name": "a fit to the energies of spin orders, for the crystal as relaxed in r²SCAN", "program": "The DFT code for the ground state"}, "notes": ["The remaining notes are on the crystal's structure and ground state.", "r²SCAN can choose the wrong magnetic order, or give one to a crystal that really has none."], "caution": "Some of these results are doubtful; see the notes after them.", "structure": {"cell": {"a": 9.764}, "sites": [["Zn", "4a", 0, 0, 0], ["V", "16e", 0.3889, 0.3889, 0.3889], ["S", "16e", 0.1358, 0.1358, 0.1358], ["S", "16e", 0.6258, 0.6258, 0.6258]], "relaxed_in": "r²SCAN", "starting_structure": "a calculated one from the Alexandria database"}, "ground_state": {"method": "r²SCAN", "program": "dft", "energy_above_hull_meV_per_atom": 0, "magnetic_order": "ferromagnetic"}, "notes_on_the_results": {"notes": ["Those differ slightly, which adds to the error of any difference between the runs, and can by itself fail a check.", "The calculation in r²SCAN gave no ordering temperature. The couplings were to be fitted to the energies of collinear orders. 11 runs were made, in cells of up to 26 atoms, of which 4 are left out, for moments that changed their sizes or directions. The k-meshes have 36 to 125 points. That leaves too few to fix the couplings, so there are no values. Spins that turn over or change size with their order don't follow a Heisenberg model.", "The remaining notes are on the crystal's structure and ground state.", "Without a U, the gap in r²SCAN of a compound with moments on an open d shell can be several times too narrow."]}, "run_times": {"this_calculation": ["r²SCAN single point, 2 runs (spin-polarised): 44 s (26 atoms, 36 k-points) and 61 s (13 atoms, 5×5×5 k-mesh) on 4 vCPUs (AMD EPYC).", "r²SCAN single point, 2 runs (26 atoms, spin-polarised): 28 s (36 k-points) and 2.4 min (49 k-points) on 16 vCPUs (AMD EPYC).", "r²SCAN single point, 4 runs (spin-polarised): from 13 s (13 atoms, 5×5×5 k-mesh) to 29 s (26 atoms, 36 k-points) on 4 vCPUs (AMD EPYC), summing to 87 s.", "r²SCAN single point, 3 runs (26 atoms, 49 k-points, spin-polarised): 12 to 37 s each on 16 vCPUs (AMD EPYC), summing to 65 s.", "Together these used 76 vCPU-minutes."]}}